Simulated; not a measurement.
{"formula": "WGe2", "space_group": "I4/mmm", "property": "relaxed structure and formation energy", "method": {"name": "r²SCAN", "program": "our DFT code", "known_error": "On alloys and other crystals with few anions or none in our tests, it missed measured formation enthalpies by 0.05 eV per atom and volumes by 1.5% on average."}, "notes": ["A learned potential took the relaxation's first steps, and DFT finished it. No distortion of lower symmetry was looked for, except any that an order of spins or orbitals brings, so the crystal may be unstable against one.", "The values with spin–orbit coupling rest on a further run, with no atom moved. All the others leave it out. In our tests on six compounds, our DFT code and VASP differed by 0.01 eV per atom on average in the coupling's effect on the formation energy.", "The hull is built from a list of measured and predicted phases of these elements, in the same method. Most of those were relaxed by a learned potential and then loosely by DFT, which in a few left the potential's cell as it was.", "In our tests the cohesive energies of 22 transition metals missed by 0.4 eV per atom on average, and a compound carries its elements' errors in proportion.", "The states at the Fermi level are averaged over about 0.1 eV.", "The measured crystal that matches it was made under high pressure, and may be only metastable at normal pressure.", "The formation energy is relative to bcc W and diamond Ge.", "A real form can lie above another if it is made at high pressure or temperature. DFT can also misrank two forms, as r²SCAN puts rutile above anatase, and hcp Co above bcc."], "structure": {"cell": {"a": 3.323, "c": 8.179}, "sites": [["W", "2a", 0, 0, 0], ["Ge", "4e", 0, 0, 0.3377]], "relaxed_in": "r²SCAN", "before_relaxation": {"source": "a calculated one from the Materials Project", "space_group": "I4/mmm", "cell": {"a": 3.325, "c": 8.178}, "sites": [["W", "2a", 0, 0, 0], ["Ge", "4e", 0, 0, 0.3376]]}}, "values": {"formation_energy_eV_per_atom": 0.127, "energy_above_hull_meV_per_atom": 127, "cohesive_energy_eV_per_atom": 5.12, "band_gap_eV": 0.0, "states_at_fermi_level_per_eV_per_atom": 0.19, "unenhanced_sommerfeld_coefficient_mJ_per_K2_per_mol_of_atoms": 0.46, "density_g_per_cm3": 12.1, "volume_Å3_per_atom": 15.06, "magnetic_order": "none", "formation_energy_with_spin_orbit_eV_per_atom": 0.148, "band_gap_with_spin_orbit_eV": 0.0, "states_at_fermi_level_with_spin_orbit_per_eV_per_atom": 0.2, "dimensions_of_bonding": 3, "is_polar": false, "nearest_neighbours_Å": {"Ge–Ge": 2.65, "W–Ge": 2.7}, "neighbours": {"W": "10 Ge (8 at 2.70 and 2 at 2.76 Å) and 4 W at 3.32 Å", "Ge": "5 Ge (1 at 2.65 and 4 at 2.75 Å) and 5 W (4 at 2.70 and 1 at 2.76 Å)"}, "lowest_mixture_of_other_formulas": [{"formula": "Ge", "share_of_atoms": 0.667}, {"formula": "W", "share_of_atoms": 0.333}], "energy_above_that_mixture_meV_per_atom": 127}, "measured": ["Measured at an unlisted temperature: a = 3.320 Å and c = 8.192 Å (Popova and Fomicheva, Izvestiya Akademii Nauk SSSR, Neorganicheskie Materialy 14, 684, 1978; COD 1533014). That crystal was made under high pressure. The relaxed volume is the same. Only the cell is compared, since that entry's coordinates are uncertain.", "Measured: density 12.1 g/cm³ (MoSi2 type, X-ray density, Ge-rich limit of homogeneity range, X-ray powder diffraction)."], "notes_on_the_results": {"notes": ["Another structure of this formula, one from the Materials Project in space group Pnma, lies 58 meV per atom below the crystal. That structure has a formation energy of 0.069 eV per atom and 15.7 Å³ per atom, and is listed with 12 atoms in its primitive cell. On its own mesh of k-points, that structure's gap is zero in r²SCAN. The Materials Project or the COD lists a sample in that space group.", "The relaxed crystal is itself among the listed phases, one from the Materials Project, and the Materials Project or the COD lists a sample in its space group.", "No lower state came from starting with parallel spins.", "Its electrons could fill whole bands, but these overlap the next by at least 1.21 eV."]}, "run_times": {"relaxation_and_ground_state": ["Our DFT code, r²SCAN single point, 4 runs (3 atoms): from 2 s (864 k-points, light settings) to 9 s (864 k-points, spin-polarised, light settings) on 4 vCPUs, summing to 20 s.", "Our DFT code, r²SCAN relaxation, 2 runs (3 atoms, 4 steps): 6 s (864 k-points) and 22 s (4,608 k-points) on 4 vCPUs.", "Our DFT code, r²SCAN single point with band energies (3 atoms, 972 k-points, bands at 387 k-points): 17 s on 4 vCPUs (AMD EPYC 7R43).", "Our DFT code, r²SCAN single point with density of states (3 atoms, 3,087 k-points): 13 s on 4 vCPUs (Intel Xeon Platinum 8259CL).", "Our DFT code, r²SCAN+SOC single point with density of states (3 atoms, 3,087 k-points): 7 s on one H100 GPU.", "Together these used 5.2 vCPU-minutes and 7 s of an H100."]}}